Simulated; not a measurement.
{"material": "amorphous As₁₅Ge₉Te₅₆S₂₀", "nominal_atomic_percent": {"As": 15.0, "Ge": 9.0, "S": 20.0, "Te": 56.0}, "how_its_cells_were_made": "A learned potential (a NEP) cooled 6 melts of about 100 atoms (starting temperature 1200 K) at 0.7 K/ps, under 0.3 GPa, and another, PET-MAD, annealed them. VASP, in r²SCAN+rVV10 without spin, then relaxed each glass's atoms and volume at 0 K. The melts were cooled under a load, which was chosen to bring six trial glasses near their measured densities. So fast a quench leaves more disorder than a real glass has, and the composition may really crystallise or unmix.", "cell": "Number 4 of 6. One cell's values scatter about the glass's.", "atoms_in_the_cell": {"As": 16, "Ge": 9, "S": 20, "Te": 57}, "structure": {"method": "A learned potential's quench, last relaxed in r²SCAN+rVV10 by our DFT code.", "cubic_cell_side_angstrom": 14.972, "positions_angstrom": {"As": [[3.19, 9.35, 12.87], [2.02, 5.23, 6.76], [10.89, 4.57, 13.68], [8.71, 1.41, 6.93], [0.23, 6.02, 11.74], [0.65, 13.82, 1.7], [7.6, 14.74, 14.02], [2.55, 11.54, 10.0], [14.63, 6.35, 0.71], [7.06, 1.94, 1.5], [8.56, 4.05, 14.45], [8.14, 0.45, 10.72], [9.96, 10.47, 7.99], [11.03, 13.6, 12.39], [6.45, 7.16, 13.67], [14.83, 6.12, 4.25]], "Ge": [[12.58, 13.71, 0.36], [1.03, 14.77, 8.96], [6.39, 12.91, 1.8], [9.63, 13.28, 5.61], [8.94, 10.91, 3.13], [11.86, 10.57, 5.18], [11.73, 1.53, 14.37], [7.49, 0.83, 3.66], [6.24, 9.39, 1.3]], "S": [[6.85, 9.39, 14.11], [9.12, 2.81, 1.33], [5.96, 14.12, 3.62], [1.12, 6.58, 2.41], [11.14, 10.63, 3.02], [8.23, 11.59, 5.11], [5.05, 11.15, 2.03], [12.07, 3.51, 0.38], [11.71, 12.61, 6.1], [8.52, 12.36, 1.46], [10.47, 2.03, 12.67], [6.94, 1.91, 5.54], [8.56, 14.12, 7.35], [6.5, 0.69, 12.3], [5.7, 13.8, 14.81], [10.7, 14.9, 0.6], [10.88, 9.05, 6.47], [13.55, 13.06, 2.25], [7.95, 8.96, 2.72], [13.69, 0.39, 14.27]], "Te": [[14.76, 3.4, 11.88], [7.49, 12.87, 10.23], [1.65, 6.33, 13.92], [11.8, 13.09, 9.97], [3.44, 5.62, 10.5], [4.94, 8.07, 11.34], [12.5, 7.33, 3.81], [0.05, 9.02, 7.5], [1.39, 9.88, 1.06], [11.44, 6.46, 10.34], [1.03, 14.63, 5.3], [8.22, 8.76, 8.94], [3.98, 2.93, 4.16], [6.82, 1.75, 8.86], [14.43, 10.03, 4.96], [1.19, 9.44, 11.2], [2.04, 2.84, 13.61], [4.94, 7.01, 4.08], [0.16, 12.91, 7.39], [10.61, 5.43, 3.41], [3.58, 7.13, 7.64], [10.82, 7.07, 14.85], [4.57, 10.5, 8.67], [12.25, 11.71, 13.73], [4.09, 11.75, 12.1], [8.21, 6.26, 0.88], [2.3, 0.14, 12.76], [4.04, 11.58, 6.2], [5.14, 3.9, 11.88], [14.15, 3.55, 4.05], [12.48, 0.96, 7.2], [11.21, 3.85, 5.57], [7.17, 8.25, 6.43], [7.51, 4.46, 10.52], [0.16, 2.01, 7.79], [5.68, 4.07, 2.34], [12.96, 7.41, 12.61], [8.53, 6.64, 12.11], [0.36, 2.99, 1.57], [8.61, 12.41, 12.65], [9.47, 4.85, 7.61], [12.82, 4.17, 9.58], [11.68, 10.29, 9.96], [13.83, 8.89, 0.48], [11.45, 1.61, 9.66], [2.36, 1.38, 2.61], [2.79, 3.43, 8.5], [0.04, 14.38, 11.34], [14.62, 6.3, 7.67], [7.02, 5.51, 6.62], [1.96, 12.62, 3.6], [4.83, 14.16, 7.02], [1.49, 12.27, 14.71], [4.42, 7.56, 1.45], [2.87, 8.47, 5.31], [3.62, 14.61, 9.43], [10.0, 0.2, 3.94]]}}, "density": {"method": "The volume that VASP's r²SCAN+rVV10 gave after the learned potential's quench.", "known_error": "It was about 4% under the measured density in 32 chalcogenide glasses and films.", "g_per_cm3": 4.83}, "thermal_conductivity": {"method": "Calculated by the harmonic theory of Allen and Feldman, in r²SCAN+rVV10 without spin, by our plane-wave PAW DFT code. That relaxed the cell's atoms again at its volume, to 0.003 eV/Å, and found its force constants by perturbation theory, at 300 eV and Γ. They were interpolated to 4×4×4 wavevectors. The long-ranged forces of the Born charges are left out in this cell, and the levels there are smeared by 0.05 eV. A mode's diffusivity sums its couplings to the others by the heat flux, and we gave that sum's delta function a Gaussian's standard deviation of 0.34 meV, which is four spacings of the lower half of the modes. The modes have Bose–Einstein statistics, and the structure is frozen at every temperature. Anharmonicity, the long free paths of sound waves, any electrons' heat and a film's interfaces are left out.", "known_error": "It usually reads low, and it failed its check on changes. For about 35 chalcogenide glasses and films at room temperature, it gave a median of about 0.75 of the measured value, and 0.6 to 1.15 for eight in ten. Most bulk selenides read about 0.7, as did Ge₂Sb₂Te₅, the best-measured film, while one laboratory's films and two Te-rich glasses mostly read high. It followed the changes among bulk Ge–Ga–Se glasses, but among like tellurides it did worse than assuming none. Other temperatures are unchecked, and many such glasses soften or crystallise below 600 K.", "cautions": ["Some of these results are doubtful; see the notes after them."], "at_300_k_w_per_m_k": 0.133, "along_x_y_and_z_at_300_k_w_per_m_k": [0.114, 0.142, 0.142], "by_temperature_w_per_m_k": {"100 K": 0.124, "150 K": 0.129, "200 K": 0.131, "250 K": 0.132, "300 K": 0.133, "400 K": 0.133, "500 K": 0.134, "600 K": 0.134}, "notes_on_the_results": {"cautions": ["In this cell, some interpolated modes away from Γ are imaginary, and are left out.", "Its response to a field was very uneven, or off by over 10% by the program's estimate, so it was run again without the field."]}}, "run_times": ["r²SCAN+rVV10 relaxation, perturbation theory with a field and Allen–Feldman sums in our DFT code (102 atoms): 2,705 s on 16 vCPUs (AMD EPYC).", "r²SCAN+rVV10 relaxation, perturbation theory and Allen–Feldman sums in our DFT code (102 atoms): 2,432 s on 16 vCPUs (AMD EPYC)."]}